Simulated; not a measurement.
{"formula": "K2VP2S7", "space_group": "C2/m", "property": "refractive index and optical absorption", "method": {"name": "r²SCAN+rVV10 by independent particles, moved to HSE06's gap, without excitons, local fields, phonons or spin–orbit coupling", "program": "dft", "known_error": "We have no test on magnets, and in our tests on 54 other crystals with direct gaps over 1.2 eV, it missed the refractive index measured below the gap by 3% on average."}, "notes": ["HSE06 can open a false gap in a magnetic chalcogenide, pnictide or intermetallic compound of V, Cr, Fe, Co or Ni that is really a metal, or make a real gap far too wide: in one of our tests three times the measured one.", "The onsets share the error of HSE06's gap. In our tests on 44 magnetic insulators of 3d metals, HSE06 missed the measured gap, mostly an edge of absorption, by 0.7 eV on average, and was usually too wide.", "The remaining notes are on the crystal's structure and ground state.", "Without a U, the gap in r²SCAN+rVV10 of a compound with moments on an open d shell can be several times too narrow.", "r²SCAN+rVV10 can choose the wrong magnetic order, or give one to a crystal that really has none."], "caution": "Some of these results are doubtful; see the notes after them.", "values": {"refractive_index_at_long_wavelengths": 2.17, "electronic_permittivity": 4.7, "refractive_index_at_589_nm": 2.38, "refractive_index_at_589_nm_by_polarisation": {"at 19° from a": 2.14, "along b": 2.41, "at 39° from c": 2.58}, "birefringence_at_long_wavelengths": 0.226, "birefringence_at_589_nm": 0.442, "abbe_number": null, "onset_of_direct_absorption_at_1_per_μm_eV": 2.13, "onset_above_band_gap_eV": 0.01, "onset_of_direct_absorption_at_10_per_μm_eV": 3.91, "direct_absorption_at_589_nm_per_μm": 0, "efficiency_of_an_ideal_solar_cell_0.5_μm_thick_by_direct_absorption_percent": 16.3}, "structure": {"cell": {"a": 14.213, "b": 10.305, "c": 8.476, "beta": 110.06}, "sites": [["K", "8j", 0.17, 0.219, 0.6645], ["V", "4g", 0, 0.3192, 0], ["P", "4i", 0.0594, 0, 0.9411], ["P", "4i", 0.3923, 0, 0.6859], ["S", "4i", 0.0046, 0, 0.6925], ["S", "4i", 0.2673, 0, 0.4865], ["S", "4i", 0.3704, 0, 0.9195], ["S", "8j", 0.0286, 0.3316, 0.2971], ["S", "8j", 0.1372, 0.1664, 0.0375]], "relaxed_in": "r²SCAN+rVV10", "starting_structure": "a guess, made by putting other elements into another crystal's structure, and relaxing or resizing it with learned potentials"}, "ground_state": {"method": "r²SCAN+rVV10", "program": "dft", "energy_above_hull_meV_per_atom": 0, "magnetic_order": "antiferromagnetic"}, "notes_on_the_results": {"notes": ["Every transition is moved up by 1.34 eV, which makes the least direct gap 2.12 eV, as in HSE06. That is also its band gap.", "The transition across r²SCAN+rVV10's least direct gap, at Γ, is weak: its Kane energy 2|p|²/m is 0.02 eV, as a mean over polarisations. No transition at that point up to 3.0 eV higher has a mean Kane energy of 1 eV.", "The polarisations' onsets lie close together: their spread, from where one reaches 1 per μm to where all do, is 0.07 eV.", "Up to 9 eV, the mean ε₂, smoothed by 0.1 eV, has peaks of 0.47 at 2.2 eV, 1.0 at 3.0 eV, 5.3 at 6.2 eV and 5.8 at 7.1 eV.", "The mean index rises by 0.0327 from 656 to 486 nm, for an Abbe number of 42.5, which doesn't count, since the crystal absorbs at or near those wavelengths.", "Sunlight (AM1.5G) offers 12.0 mA/cm² above the band gap of 2.12 eV, of which a film 500 nm thick on a mirror, with no reflection at its front, absorbs 9.7. With only the radiative loss of a perfect absorber with that gap, a film's efficiency would be 16.3%. That is as uncertain as the absorption near the edge.", "The shift exceeds the gap that it corrects, so the strength of the absorption near the edge is uncertain. Where that absorption is strong, the index is uncertain too, even at long wavelengths. In a magnet one shift for all transitions is crude, and those within an ion's own shell, which colour many such crystals, are missing."]}, "run_times": {"this_property": ["HSE06 single point with band energies (24 atoms, 12 k-points, bands at 3 k-points, spin-polarised): 80 s on 16 vCPUs (Intel Xeon).", "r²SCAN+rVV10 single point with independent-particle optics (24 atoms, 75 k-points, 200 bands, k·p interpolation between the k-points, spin-polarised): 94 s on 16 vCPUs (AMD EPYC).", "r²SCAN+rVV10 single point with independent-particle optics (24 atoms, 75 k-points, 1 k-point for the optics, 46 empty bands, spin-polarised): 2.3 min on 16 vCPUs (Intel Xeon).", "Together these used 83 vCPU-minutes."]}}